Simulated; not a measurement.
{"series": "ZrO2 with 2n La on cation sites and n anion vacancies, in a cell of 32 formula units, stress-free", "what_changes": "the number n", "about": "These values are gathered from the members' own records, and the series may have further members that aren't given here. A pair of members is compared in the methods that have both. The methods disagree on it if two put it in opposite orders, each by more than any stated margin, and it's otherwise too close to tell if one is within that margin. Signs are counted likewise. A percentage is null where the mean size is within the margin. Agreement between methods doesn't show that they're right.", "quantities": [{"quantity": "the monoclinic (P2₁/c) phase's energy over the polar phase's, in meV per formula unit", "methods_and_checks": ["DFT, from structures that the learned potential PET-MAD proposed. Each semilocal functional has its own relaxations, and any other method is a single point on those of r²SCAN+rVV10. The nearest checks against measurements follow, for r²SCAN+rVV10. The tetragonal phase's energy over the monoclinic's at 0 K, against the heats of that change in hot HfO2 and ZrO2: 28% too high on 2 values (mark 30%); the change is 98% off. This missed our marks. Whether the dopants with which one lab found a high remanent polarisation (Y, La, Sr, Ba, Nd, Sm and Er) favour polar over monoclinic HfO2, at 6.25%, more than those with a low one (Al, Ga, In, Mg, Co and Ni): 42 of 42 pairs go the right way. This met our marks. The order within either group wasn't tested. Which way HfO2's phases move with more Y, Sr, Ba, Mg or Ce, against experiment: 5 of 6 go the right way. This met our marks. The wrong one is Mg's."], "members": [{"member": "n = 0 (Zr32O64)", "r²SCAN+rVV10": -34.2, "r²SCAN": -50.4, "PBEsol": -52.7, "LDA": -39.5, "HSE06": -62.7, "RPA@r²SCAN": -39.3}, {"member": "n = 1 (Zr30La2O63)", "r²SCAN+rVV10": -9.7, "r²SCAN": -23.6, "PBEsol": -26.5, "LDA": -13.7, "HSE06": -33.6}, {"member": "n = 2 (Zr28La4O62)", "note": "Its own record lists a doubt. The cell that is listed as the polar phase is strongly distorted, and lies 39% of the way to the tetragonal phase.", "r²SCAN": -8.5, "PBEsol": -6.7, "LDA": 13.1, "HSE06": -20.0}, {"member": "n = 3 (Zr26La6O61)", "note": "No value, as the polar phase distorted past our own limits for counting it as that phase, or changed its variant."}]}, {"quantity": "the tetragonal (P4₂/nmc) phase's energy over the polar phase's, in meV per formula unit", "methods_and_checks": ["DFT, from structures that the learned potential PET-MAD proposed. Each semilocal functional has its own relaxations, and any other method is a single point on those of r²SCAN+rVV10. The nearest checks against measurements follow, for r²SCAN+rVV10. The tetragonal phase's energy over the monoclinic's at 0 K, against the heats of that change in hot HfO2 and ZrO2: 28% too high on 2 values (mark 30%); the change is 98% off. This missed our marks. Whether the dopants with which one lab found a high remanent polarisation (Y, La, Sr, Ba, Nd, Sm and Er) favour polar over monoclinic HfO2, at 6.25%, more than those with a low one (Al, Ga, In, Mg, Co and Ni): 42 of 42 pairs go the right way. This met our marks. The order within either group wasn't tested. Which way HfO2's phases move with more Y, Sr, Ba, Mg or Ce, against experiment: 5 of 6 go the right way. This met our marks. The wrong one is Mg's."], "members": [{"member": "n = 0 (Zr32O64)", "r²SCAN+rVV10": 26.8, "r²SCAN": 30.4, "PBEsol": 26.0, "LDA": 10.1, "HSE06": 31.7, "RPA@r²SCAN": 24.3}, {"member": "n = 1 (Zr30La2O63)", "r²SCAN+rVV10": 0.3, "r²SCAN": 4.1, "PBEsol": -0.4, "LDA": -16.0, "HSE06": 4.1}, {"member": "n = 2 (Zr28La4O62)", "note": "Its own record lists a doubt. The cell that is listed as the polar phase is strongly distorted, and lies 39% of the way to the tetragonal phase.", "r²SCAN": -25.3, "PBEsol": -30.8, "LDA": -44.8, "HSE06": -24.3}, {"member": "n = 3 (Zr26La6O61)", "note": "No value, as the polar phase distorted past our own limits for counting it as that phase, or changed its variant."}]}, {"quantity": "the polar phase's gap, in eV", "methods_and_checks": ["DFT, from structures that the learned potential PET-MAD proposed. Each semilocal functional has its own relaxations, and any other method is a single point on those of r²SCAN+rVV10. The gap counts a defect's level. The nearest checks against measurements follow. The HSE06 gap, against a film of Hf0.5Zr0.5O2: 6% too high on 1 value (mark 10%). This met our marks."], "members": [{"member": "n = 0 (Zr32O64)", "r²SCAN+rVV10": 4.4, "r²SCAN": 4.4, "PBEsol": 3.87, "LDA": 3.9, "HSE06": 5.52, "G₀W₀@r²SCAN": 5.76}, {"member": "n = 1 (Zr30La2O63)", "r²SCAN+rVV10": 3.84, "r²SCAN": 3.88, "PBEsol": 3.4, "LDA": 3.38, "HSE06": 4.91}, {"member": "n = 2 (Zr28La4O62)", "note": "Its own record lists a doubt. The cell that is listed as the polar phase is strongly distorted, and lies 39% of the way to the tetragonal phase.", "r²SCAN+rVV10": 4.05, "r²SCAN": 4.09, "PBEsol": 3.57, "LDA": 3.54, "HSE06": 5.16}, {"member": "n = 3 (Zr26La6O61)", "note": "No value, as the polar phase distorted past our own limits for counting it as that phase, or changed its variant."}], "agreement": {"margin": 0.03, "all methods": {"on_each_member's_sign": {"agree": 3, "disagree": 0}, "on_each_pair's_order": {"agree": 3, "disagree": 0}}, "r²SCAN against r²SCAN+rVV10": {"on_each_member's_sign": {"agree": 3, "disagree": 0}, "on_each_pair's_order": {"agree": 3, "disagree": 0}, "mean_difference": 0.0267, "mean_absolute_difference_as_percent_of_the_mean_size": 0.7, "mean_absolute_difference_in_changes_between_members_as_percent_of_their_mean_size": 7.1}, "PBEsol against r²SCAN+rVV10": {"on_each_member's_sign": {"agree": 3, "disagree": 0}, "on_each_pair's_order": {"agree": 3, "disagree": 0}, "mean_difference": -0.483, "mean_absolute_difference_as_percent_of_the_mean_size": 11.8, "mean_absolute_difference_in_changes_between_members_as_percent_of_their_mean_size": 16.1}, "LDA against r²SCAN+rVV10": {"on_each_member's_sign": {"agree": 3, "disagree": 0}, "on_each_pair's_order": {"agree": 3, "disagree": 0}, "mean_difference": -0.49, "mean_absolute_difference_as_percent_of_the_mean_size": 12.0, "mean_absolute_difference_in_changes_between_members_as_percent_of_their_mean_size": 8.9}, "HSE06 against r²SCAN+rVV10": {"on_each_member's_sign": {"agree": 3, "disagree": 0}, "on_each_pair's_order": {"agree": 3, "disagree": 0}, "mean_difference": 1.1, "mean_absolute_difference_as_percent_of_the_mean_size": 26.9, "mean_absolute_difference_in_changes_between_members_as_percent_of_their_mean_size": 8.9}}}, {"quantity": "the barrier to uniform reversal by the tetragonal structure, in meV per formula unit", "methods_and_checks": ["DFT, from structures that the learned potential PET-MAD proposed. Each semilocal functional has its own relaxations, and any other method is a single point on those of r²SCAN+rVV10. A barrier is its top over the starting state, so it leaves out the larger climb from any lower structure on the way. Barriers have no measured values. The nearest checks against measurements follow, for r²SCAN+rVV10. The steepest slope of a uniform reversal's energy against its polarisation, on the route where it's least, against the coercive fields along c of (111) HfO2 films with Ce, Y or Zr: 7.7 times as large on 5 values (mark 50%). This missed our marks. Films switch by nuclei and moving walls."], "members": [{"member": "n = 0 (Zr32O64)", "r²SCAN+rVV10": 42.2, "r²SCAN": 40.8, "PBEsol": 41.5, "LDA": 39.0, "HSE06": 41.1, "RPA@r²SCAN": 45.6}, {"member": "n = 1 (Zr30La2O63)", "r²SCAN+rVV10": 47.1, "r²SCAN": 47.7, "PBEsol": 43.0, "LDA": 37.6, "HSE06": 44.4}, {"member": "n = 2 (Zr28La4O62)", "note": "No value, as the reversed state relaxed to a structure nearer to the tetragonal phase."}, {"member": "n = 3 (Zr26La6O61)", "note": "No value, as the polar phase distorted past our own limits for counting it as that phase, or changed its variant."}], "agreement": {"margin": 2.0, "all methods": {"on_each_member's_sign": {"agree": 2, "disagree": 0}, "on_each_pair's_order": {"agree": 0, "disagree": 0, "too_close_to_tell": 1}}, "r²SCAN against r²SCAN+rVV10": {"on_each_member's_sign": {"agree": 2, "disagree": 0}, "on_each_pair's_order": {"agree": 1, "disagree": 0}, "mean_difference": -0.4, "mean_absolute_difference_as_percent_of_the_mean_size": 2.2, "mean_absolute_difference_in_changes_between_members_as_percent_of_their_mean_size": 40.8}, "PBEsol against r²SCAN+rVV10": {"on_each_member's_sign": {"agree": 2, "disagree": 0}, "on_each_pair's_order": {"agree": 0, "disagree": 0, "too_close_to_tell": 1}, "mean_difference": -2.4, "mean_absolute_difference_as_percent_of_the_mean_size": 5.4, "mean_absolute_difference_in_changes_between_members_as_percent_of_their_mean_size": 69.4}, "LDA against r²SCAN+rVV10": {"on_each_member's_sign": {"agree": 2, "disagree": 0}, "on_each_pair's_order": {"agree": 0, "disagree": 0, "too_close_to_tell": 1}, "mean_difference": -6.35, "mean_absolute_difference_as_percent_of_the_mean_size": 14.2, "mean_absolute_difference_in_changes_between_members_as_percent_of_their_mean_size": 128.6}, "HSE06 against r²SCAN+rVV10": {"on_each_member's_sign": {"agree": 2, "disagree": 0}, "on_each_pair's_order": {"agree": 1, "disagree": 0}, "mean_difference": -1.9, "mean_absolute_difference_as_percent_of_the_mean_size": 4.3, "mean_absolute_difference_in_changes_between_members_as_percent_of_their_mean_size": 32.7}}}, {"quantity": "the barrier to uniform reversal across the cation planes, in meV per formula unit", "methods_and_checks": ["DFT, from structures that the learned potential PET-MAD proposed. Each semilocal functional has its own relaxations, and any other method is a single point on those of r²SCAN+rVV10. A barrier is its top over the starting state, so it leaves out the larger climb from any lower structure on the way. Barriers have no measured values. The nearest checks against measurements follow, for r²SCAN+rVV10. The steepest slope of a uniform reversal's energy against its polarisation, on the route where it's least, against the coercive fields along c of (111) HfO2 films with Ce, Y or Zr: 7.7 times as large on 5 values (mark 50%). This missed our marks. Films switch by nuclei and moving walls."], "members": [{"member": "n = 0 (Zr32O64)", "r²SCAN+rVV10": 129.1, "r²SCAN": 142.4, "PBEsol": 134.8, "LDA": 130.7, "HSE06": 163.8, "RPA@r²SCAN": 144.0}, {"member": "n = 1 (Zr30La2O63)", "r²SCAN+rVV10": 123.7, "r²SCAN": 134.5, "PBEsol": 126.4, "LDA": 124.5, "HSE06": 152.6}, {"member": "n = 2 (Zr28La4O62)", "note": "No value, as the reversed state relaxed to a structure nearer to the tetragonal phase."}, {"member": "n = 3 (Zr26La6O61)", "note": "No value, as the polar phase distorted past our own limits for counting it as that phase, or changed its variant."}], "agreement": {"margin": 2.0, "all methods": {"on_each_member's_sign": {"agree": 2, "disagree": 0}, "on_each_pair's_order": {"agree": 1, "disagree": 0}}, "r²SCAN against r²SCAN+rVV10": {"on_each_member's_sign": {"agree": 2, "disagree": 0}, "on_each_pair's_order": {"agree": 1, "disagree": 0}, "mean_difference": 12.1, "mean_absolute_difference_as_percent_of_the_mean_size": 9.5, "mean_absolute_difference_in_changes_between_members_as_percent_of_their_mean_size": 46.3}, "PBEsol against r²SCAN+rVV10": {"on_each_member's_sign": {"agree": 2, "disagree": 0}, "on_each_pair's_order": {"agree": 1, "disagree": 0}, "mean_difference": 4.2, "mean_absolute_difference_as_percent_of_the_mean_size": 3.3, "mean_absolute_difference_in_changes_between_members_as_percent_of_their_mean_size": 55.6}, "LDA against r²SCAN+rVV10": {"on_each_member's_sign": {"agree": 2, "disagree": 0}, "on_each_pair's_order": {"agree": 1, "disagree": 0}, "mean_difference": 1.2, "mean_absolute_difference_as_percent_of_the_mean_size": 0.9, "mean_absolute_difference_in_changes_between_members_as_percent_of_their_mean_size": 14.8}, "HSE06 against r²SCAN+rVV10": {"on_each_member's_sign": {"agree": 2, "disagree": 0}, "on_each_pair's_order": {"agree": 1, "disagree": 0}, "mean_difference": 31.8, "mean_absolute_difference_as_percent_of_the_mean_size": 25.2, "mean_absolute_difference_in_changes_between_members_as_percent_of_their_mean_size": 107.4}}}, {"quantity": "the barrier on the lowest free path found, in meV per formula unit", "methods_and_checks": ["DFT, from structures that the learned potential PET-MAD proposed. Each semilocal functional has its own relaxations, and any other method is a single point on those of r²SCAN+rVV10. A barrier is its top over the starting state, so it leaves out the larger climb from any lower structure on the way. On a free path the rows of atoms needn't reverse in step, so its barrier depends on the cell's size. The main method is r²SCAN+rVV10. The other methods have only the saddle that is highest in the main one. Barriers have no measured values. The nearest checks against measurements follow, for r²SCAN+rVV10. The steepest slope of a uniform reversal's energy against its polarisation, on the route where it's least, against the coercive fields along c of (111) HfO2 films with Ce, Y or Zr: 7.7 times as large on 5 values (mark 50%). This missed our marks. Films switch by nuclei and moving walls."], "members": [{"member": "n = 0 (Zr32O64)", "note": "Its rows are in step at its top.", "r²SCAN+rVV10": 42.2, "r²SCAN": 40.8, "PBEsol": 41.6, "LDA": 38.3, "HSE06": 40.9}, {"member": "n = 1 (Zr30La2O63)", "r²SCAN+rVV10": 30.6, "r²SCAN": 29.1, "PBEsol": 28.1, "LDA": 25.3, "HSE06": 27.3}, {"member": "n = 2 (Zr28La4O62)", "note": "No value, for a reason that its own record gives."}, {"member": "n = 3 (Zr26La6O61)", "note": "No value, as the polar phase distorted past our own limits for counting it as that phase, or changed its variant."}], "agreement": {"margin": 2.0, "all methods": {"on_each_member's_sign": {"agree": 2, "disagree": 0}, "on_each_pair's_order": {"agree": 1, "disagree": 0}}, "r²SCAN against r²SCAN+rVV10": {"on_each_member's_sign": {"agree": 2, "disagree": 0}, "on_each_pair's_order": {"agree": 1, "disagree": 0}, "mean_difference": -1.45, "mean_absolute_difference_as_percent_of_the_mean_size": 4.0, "mean_absolute_difference_in_changes_between_members_as_percent_of_their_mean_size": 0.9}, "PBEsol against r²SCAN+rVV10": {"on_each_member's_sign": {"agree": 2, "disagree": 0}, "on_each_pair's_order": {"agree": 1, "disagree": 0}, "mean_difference": -1.55, "mean_absolute_difference_as_percent_of_the_mean_size": 4.3, "mean_absolute_difference_in_changes_between_members_as_percent_of_their_mean_size": 16.4}, "LDA against r²SCAN+rVV10": {"on_each_member's_sign": {"agree": 2, "disagree": 0}, "on_each_pair's_order": {"agree": 1, "disagree": 0}, "mean_difference": -4.6, "mean_absolute_difference_as_percent_of_the_mean_size": 12.6, "mean_absolute_difference_in_changes_between_members_as_percent_of_their_mean_size": 12.1}, "HSE06 against r²SCAN+rVV10": {"on_each_member's_sign": {"agree": 2, "disagree": 0}, "on_each_pair's_order": {"agree": 1, "disagree": 0}, "mean_difference": -2.3, "mean_absolute_difference_as_percent_of_the_mean_size": 6.3, "mean_absolute_difference_in_changes_between_members_as_percent_of_their_mean_size": 17.2}}}, {"quantity": "the polarisation that reverses by the tetragonal structure, in μC/cm²", "methods_and_checks": ["DFT, from structures that the learned potential PET-MAD proposed. Each semilocal functional has its own relaxations, and any other method is a single point on those of r²SCAN+rVV10. The nearest checks against measurements follow, for r²SCAN+rVV10. The polarisation by the tetragonal route, against spontaneous ones inferred from Y-doped HfO2 films: 12% off on 3 values (mark 20%). This met our marks. That polarisation, against √3 times the remanent one of (111) HfO2 films with Ce, Y or Zr: 2.1 times as large on 5 values (mark 20%); the changes are 46% off; 2 of 2 go the right way. This missed our marks. A remanent value counts only the part of a film that is polar and switches."], "members": [{"member": "n = 0 (Zr32O64)", "r²SCAN+rVV10": 53.7, "r²SCAN": 51.7, "PBEsol": 54.5, "LDA": 56.4}, {"member": "n = 1 (Zr30La2O63)", "r²SCAN+rVV10": 45.4, "r²SCAN": 43.7, "PBEsol": 46.2, "LDA": 45.3}, {"member": "n = 2 (Zr28La4O62)", "note": "No value, as the reversed state relaxed to a structure nearer to the tetragonal phase."}, {"member": "n = 3 (Zr26La6O61)", "note": "No value, as the polar phase distorted past our own limits for counting it as that phase, or changed its variant."}], "agreement": {"margin": 0.3, "all methods": {"on_each_member's_sign": {"agree": 2, "disagree": 0}, "on_each_pair's_order": {"agree": 1, "disagree": 0}}, "r²SCAN against r²SCAN+rVV10": {"on_each_member's_sign": {"agree": 2, "disagree": 0}, "on_each_pair's_order": {"agree": 1, "disagree": 0}, "mean_difference": -1.85, "mean_absolute_difference_as_percent_of_the_mean_size": 3.7, "mean_absolute_difference_in_changes_between_members_as_percent_of_their_mean_size": 3.6}, "PBEsol against r²SCAN+rVV10": {"on_each_member's_sign": {"agree": 2, "disagree": 0}, "on_each_pair's_order": {"agree": 1, "disagree": 0}, "mean_difference": 0.8, "mean_absolute_difference_as_percent_of_the_mean_size": 1.6, "mean_absolute_difference_in_changes_between_members_as_percent_of_their_mean_size": 0.0}, "LDA against r²SCAN+rVV10": {"on_each_member's_sign": {"agree": 2, "disagree": 0}, "on_each_pair's_order": {"agree": 1, "disagree": 0}, "mean_difference": 1.3, "mean_absolute_difference_as_percent_of_the_mean_size": 2.8, "mean_absolute_difference_in_changes_between_members_as_percent_of_their_mean_size": 33.7}}}, {"quantity": "the polarisation that reverses across the cation planes, in μC/cm²", "methods_and_checks": ["DFT, from structures that the learned potential PET-MAD proposed. Each semilocal functional has its own relaxations, and any other method is a single point on those of r²SCAN+rVV10. The nearest checks against measurements follow, for r²SCAN+rVV10. The polarisation by the tetragonal route, against spontaneous ones inferred from Y-doped HfO2 films: 12% off on 3 values (mark 20%). This met our marks. That polarisation, against √3 times the remanent one of (111) HfO2 films with Ce, Y or Zr: 2.1 times as large on 5 values (mark 20%); the changes are 46% off; 2 of 2 go the right way. This missed our marks. A remanent value counts only the part of a film that is polar and switches."], "members": [{"member": "n = 0 (Zr32O64)", "r²SCAN+rVV10": 66.5, "r²SCAN": 67.8, "PBEsol": 66.2, "LDA": 66.1}, {"member": "n = 1 (Zr30La2O63)", "r²SCAN+rVV10": 65.4, "r²SCAN": 66.8, "PBEsol": 65.7, "LDA": 65.7}, {"member": "n = 2 (Zr28La4O62)", "note": "No value, as the reversed state relaxed to a structure nearer to the tetragonal phase."}, {"member": "n = 3 (Zr26La6O61)", "note": "No value, as the polar phase distorted past our own limits for counting it as that phase, or changed its variant."}], "agreement": {"margin": 0.3, "all methods": {"on_each_member's_sign": {"agree": 2, "disagree": 0}, "on_each_pair's_order": {"agree": 1, "disagree": 0}}, "r²SCAN against r²SCAN+rVV10": {"on_each_member's_sign": {"agree": 2, "disagree": 0}, "on_each_pair's_order": {"agree": 1, "disagree": 0}, "mean_difference": 1.35, "mean_absolute_difference_as_percent_of_the_mean_size": 2.0, "mean_absolute_difference_in_changes_between_members_as_percent_of_their_mean_size": 9.1}, "PBEsol against r²SCAN+rVV10": {"on_each_member's_sign": {"agree": 2, "disagree": 0}, "on_each_pair's_order": {"agree": 1, "disagree": 0}, "mean_difference": 0.0, "mean_absolute_difference_as_percent_of_the_mean_size": 0.5, "mean_absolute_difference_in_changes_between_members_as_percent_of_their_mean_size": 54.5}, "LDA against r²SCAN+rVV10": {"on_each_member's_sign": {"agree": 2, "disagree": 0}, "on_each_pair's_order": {"agree": 1, "disagree": 0}, "mean_difference": -0.05, "mean_absolute_difference_as_percent_of_the_mean_size": 0.5, "mean_absolute_difference_in_changes_between_members_as_percent_of_their_mean_size": 63.6}}}]}